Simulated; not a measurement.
{"formula": "Bi3AsTe3", "space_group": "P2_1/m", "property": "infrared spectrum", "method": {"name": "r²SCAN+rVV10, from the harmonic vibrations at Γ and the Born charges, with the response to a field in r²SCAN", "program": "dft", "known_error": "In our tests of r²SCAN on 200 measured infrared and Raman lines of 41 crystals, half of the frequencies were within 1.6% and nine in ten within 7%, soft ones worst, but no intensity was compared with a measurement."}, "notes": ["By symmetry, the optical modes are 14Ag + 7Bg, seen in Raman spectra alone; and 6Au + 12Bu, seen in infrared spectra alone.", "Only a few kinds of bond are examined in naming a mode's motion, so it may also stretch others.", "The lines are at their harmonic, transverse frequencies, and a negative one is imaginary. Stability away from Γ wasn't calculated. Intensities are areas, averaged over directions and for a mole of the formula as it's written. A relative one has the largest as 100, and is null where symmetry forbids the line. Brackets give the direction of the field that is absorbed. Only the main shares of the kinetic energy are given.", "The remaining notes are on the crystal's structure and ground state.", "Without spin–orbit coupling, the gap in r²SCAN+rVV10 of a compound of Pb, Bi or Po can be far wider than the real one, as it is in PbTe and Bi₂Te₃.", "With spin–orbit coupling a gap in r²SCAN+rVV10 is usually too narrow, so it needn't be nearer the real one than the gap without."], "caution": "Some of these results are doubtful; see the notes after them.", "structure": {"cell": {"a": 8.811, "b": 4.335, "c": 12.25, "beta": 90.6}, "sites": [["Bi", "2e", 0.0887, 0.25, 0.372], ["Bi", "2e", 0.1245, 0.25, 0.8703], ["Bi", "2e", 0.6139, 0.25, 0.3596], ["As", "2e", 0.1251, 0.25, 0.6265], ["Te", "2e", 0.1377, 0.25, 0.1291], ["Te", "2e", 0.6235, 0.25, 0.1186], ["Te", "2e", 0.6249, 0.25, 0.6332]], "relaxed_in": "r²SCAN+rVV10", "starting_structure": "a calculated one from the Alexandria database"}, "values": {"infrared_active_lines": 18, "strongest_line_cm-1": null}, "ground_state": {"method": "r²SCAN+rVV10", "program": "dft", "energy_above_hull_meV_per_atom": 73, "magnetic_order": "none"}, "notes_on_the_results": {"notes": ["In r²SCAN+rVV10 the gap is only 0.26 eV, under the 0.3 eV that we ask of an infrared spectrum. So the spectrum's numbers are only as calculated, and the instability is unsure too. None but the number of lines counts as a value.", "The mode at 41i cm⁻¹ would give the strongest line if its frequency were real.", "The Born charges, as means over directions and each element's atoms, are 7.85 for Bi, −8.08 for As and −5.16 for Te. A line's dipole needn't follow from the mean Born charges, since their principal values run from 3.04 to 11.98 for Bi, from −10.26 to −4.80 for As and from −12.06 to −1.48 for Te.", "An imaginary frequency means that in r²SCAN+rVV10 the crystal would distort along that vibration. Moving the atoms along the vibration at 41i cm⁻¹ would lower the space group to Pm.", "Spin–orbit coupling closes the gap in r²SCAN+rVV10, so these values, which leave it out, may be far off.", "The remaining notes are on the crystal's structure and ground state.", "The crystal's strongest bonds, judged by their lengths, formed layers before its relaxation, and now form a three-dimensional network.", "Spin–orbit coupling takes the ground state's density of states at the Fermi level from 0.00 to 0.10 per eV per atom."]}, "run_times": {"this_property": ["r²SCAN+rVV10 finite-difference Γ-point phonons with their ground state (14 atoms, 84 k-points): 5.0 min on 16 vCPUs (AMD EPYC).", "r²SCAN DFPT permittivity and Born charges with their ground state (14 atoms, 84 k-points, 700-point k-mesh for the density and further k-points of its own for the field's response): 9.6 min on 32 vCPUs (AMD EPYC).", "Together these used 6.4 vCPU-hours."]}}